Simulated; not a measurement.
{"formula": "CuGaCrO4", "space_group": "P4_122", "property": "relaxed structure and formation energy", "method": {"name": "r²SCAN+U (U = 3 eV on Cu and 1 eV on Cr)", "program": "dft", "known_error": "On oxides, oxysalts and halides of mono- and divalent Cu in our tests, each left out of the fit of its elements' energies, it missed measured formation enthalpies by 0.02 eV per atom on average. Its competing phases and elements may have used any of our builds. Put on one zero, their energies agreed within 0.13 meV per atom in nine of ten, but about one magnetic run in fifty ended in another state."}, "notes": ["A learned potential took the relaxation's first steps, and DFT finished it. No distortion of lower symmetry was looked for, except any that an order of spins or orbitals brings, so the crystal may be unstable against one.", "The hull is built from a list of measured and predicted phases of these elements, in the same method. Most of those were relaxed by a learned potential and then loosely by DFT, which in a few left the potential's cell as it was.", "The energies of the metals with a U, and of O₂, F₂ and Cl₂, each have a shift that is fitted to measured formation enthalpies.", "A label such as O1 counts that element's sites, in the structure's order.", "The formation energy is relative to Cu's fitted energy, α-Ga, Cr's fitted energy and O₂'s fitted energy.", "Our list of phases has no other structure of this formula, so none was compared.", "In our tests on ten oxides and oxychlorides of divalent Cu, the gap in r²SCAN with a U missed measured ones by 0.4 eV on average, and was from 1.0 too narrow to 0.4 too wide.", "r²SCAN+U can choose the wrong magnetic order, or give one to a crystal that really has none."], "caution": "Some of these results are doubtful; see the notes after them.", "structure": {"cell": {"a": 6.044, "c": 7.822}, "sites": [["Cu", "4c", 0.2519, 0.2519, 0.375], ["Ga", "4a", 0, 0.2493, 0], ["Cr", "4b", 0.5, 0.2503, 0], ["O", "8d", 0.0348, 0.2503, 0.7489], ["O", "8d", 0.2509, 0.465, 0.0017]], "relaxed_in": "r²SCAN+U (U = 3 eV on Cu and 1 eV on Cr)", "before_relaxation": {"source": "a calculated one from the Open Quantum Materials Database", "space_group": "P4_122", "cell": {"a": 6, "c": 7.977}, "sites": [["Cu", "4c", 0.2513, 0.2513, 0.375], ["Ga", "4a", 0, 0.2492, 0], ["Cr", "4b", 0.5, 0.2505, 0], ["O", "8d", 0.0307, 0.2493, 0.7505], ["O", "8d", 0.2496, 0.4693, 0.0001]]}}, "values": {"formation_energy_eV_per_atom": -1.828, "energy_above_hull_meV_per_atom": 30, "band_gap_eV": 0.86, "gap_is_direct": true, "least_direct_gap_eV": 0.86, "density_g_per_cm3": 5.79, "volume_Å3_per_atom": 10.2, "magnetic_order": "ferrimagnetic", "kind_of_order_is_decided_in_this_method": true, "net_moment_μB_per_formula_unit": 2.0, "dimensions_of_bonding": 3, "is_polar": false, "nearest_neighbours_Å": {"Cu–O": 1.96, "Cr–O": 1.98, "Ga–O": 1.98}, "neighbours": {"Cu": "4 O (2 at 1.96 and 2 at 1.99 Å) [CuO₄ tetrahedron, angles 103 to 121°]", "Ga": "6 O (2 at 1.98, 2 at 1.99 and 2 at 2.00 Å) [GaO₆ octahedron, angles 81 to 99°]", "Cr": "6 O (2 at 1.98 and 4 at 1.99 Å) [CrO₆ octahedron, angles 82 to 98°]", "O1": "2 Ga at 1.98 and 1.99 Å, 1 Cu at 1.99 Å and 1 Cr at 1.99 Å", "O2": "1 Cu at 1.96 Å, 2 Cr at 1.98 and 1.99 Å and 1 Ga at 2.00 Å"}, "shortest_distances_of_other_pairs_Å": {"Ga–Ga": 2.89, "Cr–Cr": 2.89, "Ga–Cr": 2.9, "Cu–Cr": 3.29, "Cu–Ga": 3.3, "Cu–Cu": 3.58}, "lowest_mixture_of_other_formulas": [{"formula": "Cr2O3", "space_group": "R-3c", "share_of_atoms": 0.357, "formation_energy_eV_per_atom": -2.375, "structure_is_from": "the Materials Project"}, {"formula": "Ga2O3", "space_group": "C2/m", "share_of_atoms": 0.357, "formation_energy_eV_per_atom": -2.176, "structure_is_from": "the Materials Project"}, {"formula": "CuO", "space_group": "C2/c", "share_of_atoms": 0.286, "formation_energy_eV_per_atom": -0.813, "structure_is_from": "the Materials Project"}], "energy_above_that_mixture_meV_per_atom": 30}, "notes_on_the_results": {"notes": ["Through its 4 O, Cu shares corners with 6 Ga and 6 Cr. Through its 6 O, Ga shares edges with 2 Ga and 4 Cr, and corners with 6 Cu. Through its 6 O, Cr shares edges with 4 Ga and 2 Cr, and corners with 6 Cu.", "Occupations of the d shells' natural orbitals, out of 1 for each spin, with U = 1 eV on Cr and 3 eV on Cu: Cu, majority 1.00 × 2, 0.99 × 3 and minority 1.00 × 2, 0.99 × 2, 0.32; Cr, majority 0.98 × 2, 0.96, 0.32 × 2 and minority 0.25, 0.24, 0.09, 0.08 × 2.", "The electrons with a U may settle in several states, and this is the lowest that a search found in this cell.", "The band gap is direct, at Γ. Both edges of the gap belong to the majority spin."]}, "run_times": {"relaxation_and_ground_state": ["The learned potential PET-OMat, first guess at the structure, which DFT may not use (28 atoms): 12 s on 4 vCPUs (Intel Xeon).", "r²SCAN+U single point, 9 runs (28 atoms): from 14 s (48 k-points, light settings) to 88 s (36 k-points, spin-polarised) on 4 vCPUs, summing to 5.1 min.", "r²SCAN+U single point, 18 runs (spin-polarised): from 17 s to 2.1 min (both of those: 56 atoms, 24 k-points, light settings) on 16 vCPUs, summing to 13 min.", "r²SCAN+U search for the lowest filling of the orbitals, 3 runs (28 atoms, 8 k-points, spin-polarised, light settings): 22 s to 9.6 min each on 4 vCPUs (AMD EPYC), summing to 12 min.", "r²SCAN+U relaxation, 7 runs (spin-polarised): from 11 s (28 atoms, 64 k-points, 2 steps) to 3.5 min (56 atoms, 16 k-points, 8 steps) on 16 vCPUs, summing to 11 min.", "r²SCAN+U single point with band energies, 2 runs (28 atoms, 144 k-points, spin-polarised): 18 s (bands at 3 k-points) and 78 s (bands at 83 k-points) on 16 vCPUs.", "Together these used 8.0 vCPU-hours."]}}